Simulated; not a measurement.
{"formula": "Ti5FeSb2", "space_group": "I4/mcm", "property": "surface energy and work function", "of": {"face": "(1 1 0)", "terminations": ["Ti2Sb2, with 2 Ti at 1.63 Å beneath it as cut", "2 Ti, with Sb at 0.78 Å beneath it as cut"]}, "method": {"name": "r²SCAN on a slab", "program": "dft", "known_error": "In our r²SCAN tests on four faces of Fe and Ni, work functions were 0.25 to 1.0 eV too low, and Fe's mean surface energy matched measurement; other magnets' are untested."}, "notes": ["The slab was started in the crystal's magnetic order, and no other was tried at the face.", "The surface stress is rough: in our test on one face of a metal, it went from 0.8 to 1.9 N/m with the mesh and the thickness.", "The moments are sizes, for each element's outermost atoms, however deep those lie. Each is within a sphere whose radius is about 0.4 of its atom's shortest bond, so a change in that bond at the face changes the value by that alone.", "The cut breaks 26.5 Ti–Sb (2.73 to 3.04 Å) and 26.5 Ti–Ti (3.26 to 3.41 Å) bonds per nm², for the two new faces together.", "The slab's two sides differ, so its energy and stress are their means, and any pair of numbers is in the order of the terminations.", "The slab is bare and stoichiometric. A learned potential (PET-OMat) chose its cut and starting positions, from which r²SCAN relaxed it, with its middle held. A reconstruction may have been missed, and no other thickness was tried.", "The values leave out spin–orbit coupling.", "The remaining notes are on the crystal's structure and ground state.", "r²SCAN puts the magnetic metals Cr, Fe and Co too low in energy beside many of their compounds, so one that has been made can seem unstable, most of all where that element is among its competing phases.", "r²SCAN can give a metal moments that are too large, or that the real one lacks, and can choose the wrong order."], "caution": "The crystal's structure or ground state is in some doubt; see the notes after the results.", "structure": {"cell": {"a": 10.438, "c": 5.104}, "sites": [["Ti", "4b", 0, 0.5, 0.25], ["Ti", "16k", 0.0725, 0.2064, 0], ["Fe", "4a", 0, 0, 0.25], ["Sb", "8h", 0.1636, 0.6636, 0]], "relaxed_in": "r²SCAN", "starting_structure": "a calculated one from the Materials Project", "slab": {"atoms": 32, "thickness_A": 14.8, "surface_cell": {"a": 5.1, "b": 7.81, "gamma": 70.9}}}, "values": {"mean_surface_energy_J_per_m2": 1.37, "work_function_eV": [3.9, 3.64], "mean_tensile_surface_stress_averaged_over_directions_N_per_m": 0.6, "outer_atoms_move_out_from_slab_middle_A": [{"Ti": -0.17, "Sb": 0.06}, {"Ti": -0.24}], "moment_within_spheres_of_topmost_atoms_μB": [{"Fe": 2.32}, {"Fe": 1.16}], "their_moment_within_spheres_in_the_crystal_μB": [{"Fe": 2.29}, {"Fe": 2.29}]}, "ground_state": {"method": "r²SCAN", "program": "dft", "energy_above_hull_meV_per_atom": 31, "magnetic_order": "ferromagnetic", "kind_of_order_is_decided_in_this_method": false}, "notes_on_the_results": {"notes": ["The remaining notes are on the crystal's structure and ground state.", "The magnetic order is undecided, since the lowest states are too close to rank with confidence."]}, "run_times": {"this_property": ["The learned potential PET-OMat, first guess at the structure, which DFT may not use (16 atoms): 9 s on 4 vCPUs (AMD EPYC).", "The learned potential PET-OMat, screening and relaxations of candidate slabs, 3 runs (at most 96 atoms): from 82 s (1 face) to 3.5 min (12 faces) on 16 vCPUs, summing to 6.4 min.", "r²SCAN relaxation in a fixed cell (32 atoms, 32 k-points, spin-polarised, cell with vacuum, 6 steps): 7 s on one H100 GPU.", "r²SCAN single point (32 atoms, 66 k-points, spin-polarised, cell with vacuum): 1.7 min on 16 vCPUs (AMD EPYC).", "r²SCAN single point, 2 runs (16 atoms, spin-polarised): 7 s (1,089 k-points) and 8 s (858 k-points) on one H100 GPU.", "r²SCAN relaxation in a fixed cell, 2 runs (spin-polarised, cell with vacuum): 4.4 min (32 atoms, 64 k-points, 6 steps) and 4.6 min (48 atoms, 25 k-points, 7 steps) on 16 vCPUs (AMD EPYC).", "r²SCAN single point, 3 runs (spin-polarised): from 89 s (16 atoms, 735 k-points) to 3.7 min (48 atoms, 49 k-points, cell with vacuum) on 16 vCPUs (AMD EPYC), summing to 8.2 min.", "Together these used 6.7 vCPU-hours and 23 s of an H100.", "These runs were for 3 cuts of its faces together."]}}